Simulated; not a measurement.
{"subject": "Diffusion of one Al adatom on Ti(0001) under 1.5% of biaxial compression", "series": ["Adatoms on Ti(0001) under 1.5% of biaxial compression, in which the adatom changes", "Al adatoms on Ti(0001), under strain, in which the biaxial strain changes"], "substrate": "The cell has Ti₆₄ and one adatom, in 11.43 × 11.43 Å at 60°, and is 22.2 Å high. It was cut from the hcp crystal (a = 2.901 Å in PBEsol, and r²SCAN+rVV10's c/a of 1.580), with close-packed rows along x, and its lowest 32 atoms are held. In PBEsol the slab's moments of over 0.3 μB are all parallel. The clean slab was relaxed in each semilocal method, also from one random shake, which found nothing lower by over 0.02 eV. No other reconstruction was tried, whatever the real face does.", "method": {"PBEsol": "Plane-wave PAW in the DFT code, with a cutoff of 420 eV (the middle of a smooth one), 3 × 3 k-points centred on Γ, Gaussian smearing of 0.15 eV extrapolated to zero, and a dipole correction. Spin is collinear, with a free moment. Each site and saddle is converged to 0.03 eV/Å on DFT's own forces, and each saddle's DFT curvature along its path is negative or nearly zero, unless a doubt says otherwise. Forces had an SCF tolerance of 1e-6 eV an atom, which is looser than the default. Each energy had the default, and the program's search for lower electronic states. In a magnetic slab that search keeps the order of the slab's moments.", "r²SCAN+rVV10": "Converged in the same way at its own lattice constant (+0.9%), with a cutoff of 450 eV. PBEsol's points didn't give its barriers, so it had a search of its own, from those paths.", "RPBE": "Converged in the same way at its own lattice constant (+2.3%), with a cutoff of 420 eV. Its points began at PBEsol's, and it had no search of its own for other sites or paths.", "search": "The learned potential PET-MAD-S v1.6.0 and then PET-OMat-S v1.0.0, corrected to this case's 15 PBEsol points, proposed the structures. From 6 unlike places it found 1 site and traced 2 paths between sites, and 6 exchanges with one surface atom, of which DFT followed the lowest if it came within about 0.6 eV of the hops. Every energy here is DFT's, but which sites a saddle joins, and the stability of each point in other directions, rest on that corrected potential. An exchange that DFT didn't follow can still end far below the adatom's lowest site.", "left_out": "The energies have no zero-point or thermal part, and no spin–orbit coupling. The cell is neutral, and the surface has no defects but those named."}, "known_errors": ["No measurement on a strained, capped, alloyed or partly covered metal was compared. Against 87 measured barriers on flat faces, mostly of metals, r²SCAN+rVV10's median error is 26% (0.08 eV), more often too high than too low, which misses our mark of 20%. Between cases that share an adatom or a substrate and differ by over 0.1 eV, it has the right order in 169 of 186 pairs, with a mean error of 47% of the mean difference. The measurements have errors too, and those of different laboratories sometimes differ severalfold. On the 67 that all three have, the median errors are 25% in r²SCAN+rVV10, 26% in PBEsol and 19% in RPBE.", "Against 26 measured adsorption energies of metal atoms, nearly all on metals, r²SCAN+rVV10's median error is 26% (0.53 eV; always guessing the measured median gives 15%), and it binds too strongly in 21. That misses our mark of 10%.", "A harder search from other starts, begun on another potential, was made for 24 random cases of this sort. It changed none of 31 barriers by over 0.03 eV, and 2 more had a value in only one of the searches. Rearranged structures are only met by chance, and it met one over 0.1 eV below the usual search's lowest in 1 of those cases. In one its lowest site was 1.6 eV (20%) higher.", "In 15 random cases on flat metals, two more layers with a finer k-mesh and more vacuum changed barriers by a mean of 0.01 eV (2% of their mean size) and at most 0.03 eV, and adsorption energies by a mean of 0.04 eV (1% or less of their mean size) and at most 0.14 eV. In 1 case the larger cell gave no barrier. In one more the two cells' lowest sites were unlike structures, 2.8 eV apart.", "In 11 random cases on flat metals, a wider cell changed barriers by a mean of 0.01 eV (3% of their mean size) and at most 0.07 eV, and adsorption energies by a mean of 0.04 eV (1% of their mean size) and at most 0.11 eV. In one more the two cells' lowest sites were unlike structures, 1.1 eV apart."], "meanings": "An adsorption energy is from the clean slab and the free atom, and is negative where the atom binds. A barrier for hopping is the highest saddle on the lowest route that was found from the adatom's lowest site to a copy of it, less that site's energy. A structure counts as rearranged, and not as a site, if an atom of the slab has left its place, or if the adatom lies over 2 Å below where it would touch the slab from above (by covalent radii).", "doubts": ["Some of these results are doubtful; see the notes after them."], "energies_eV": {"barrier for hopping, in the easiest direction": {"PBEsol": 0.03, "r²SCAN+rVV10": 0.086, "RPBE": 0.057}, "adsorption energy": {"PBEsol": -3.991, "r²SCAN+rVV10": -3.814, "RPBE": -3.293}}, "agreement_between_methods": ["The barrier for hopping spans 0.056 eV among these 3 methods, or 97% of their mean size.", "The adsorption energy spans 0.698 eV among these 3 methods, or 19% of their mean size.", "They agree on the sign of each energy that more than one of them gives."], "rates_per_second": {"about": "At 25, 100, 250 and 400 °C, for crossing one copy of that saddle from the site that its barrier counts from, by transition-state theory with no tunnelling or recrossing. Every method takes PBEsol's prefactors, which treat the adatom alone, on a held slab, as a quantum harmonic oscillator. The prefactors haven't been checked against measurements, and an error of 0.1 eV in a barrier changes a rate 49-fold at 25 °C and 5.6-fold at 400 °C.", "hopping, in the easiest direction": {"prefactor": "3.9e12, 3.8e12, 3.8e12, 3.8e12 (from vibrations of 3.0, 3.5 and 8.2 THz at the site, and 2.7 and 8.5 THz across the saddle)", "note": "The barrier is under 3 kT from 25 °C in PBEsol and RPBE, and from 100 °C in r²SCAN+rVV10. The motion is then no longer by separate hops, and the rate is only a scale.", "PBEsol": "1.2e12, 1.5e12, 2.0e12, 2.3e12", "r²SCAN+rVV10": "1.4e11, 2.7e11, 5.7e11, 8.7e11", "RPBE": "4.2e11, 6.5e11, 1.1e12, 1.4e12", "fastest_over_slowest": "8.8, 5.7, 3.5, 2.6"}}, "routes_in_PBEsol": {"barrier for hopping, in the easiest direction": "Routes of this height span the whole plane. On the corrected potential one of them has 2 moves, of 0.8 and 2.1 Å, and advances by (1.4, 2.5) Å."}, "sites_and_saddles_in_PBEsol": {"lowest site": {"place": "0.4 Å from an hcp hollow (above an atom of the second layer)", "nearest_neighbours_A": "1 Ti at 2.54, 1 Ti at 2.70, 1 Ti at 2.75", "height_over_the_clean_slab's_outermost_atom_A": 1.97, "most_displaced_atom_of_the_slab": "Ti, by 0.26 Å", "adatom's_Hirshfeld_moment_muB_along_the_top_layer's": -0.01, "change_in_the_work_function_eV": -0.14, "atoms_around_the_adatom_A": "Al 0.00 0.00 0.00; Ti -0.10 1.21 -2.23; Ti 1.30 -1.23 -2.02; Ti -1.48 -1.22 -1.97; Ti 2.69 1.19 -1.78; Ti -2.91 1.21 -1.80; Ti -0.10 -3.74 -1.87"}, "saddle of the hop": {"energy_over_the_lowest_site_eV": 0.03, "place": "0.8 Å from the site atop an atom", "nearest_neighbours_A": "1 Ti at 2.45, 1 Ti at 2.87, 1 Ti at 2.88", "height_over_the_clean_slab's_outermost_atom_A": 1.94, "most_displaced_atom_of_the_slab": "Ti, by 0.39 Å", "adatom's_Hirshfeld_moment_muB_along_the_top_layer's": -0.01, "change_in_the_work_function_eV": -0.15, "adatom's_rough_share_of_the_motion_along_the_path": 0.84, "atoms_around_the_adatom_A": "Al 0.00 0.00 0.00; Ti -0.68 0.41 -2.32; Ti 0.73 -2.03 -1.89; Ti 2.13 0.41 -1.89; Ti -1.98 -2.01 -1.79; Ti 0.77 2.74 -1.79; Ti -3.54 0.43 -1.82; Ti -2.13 2.87 -1.82"}}, "in_the_other_searches": {"r²SCAN+rVV10": {"lowest site": {"place": "the site atop an atom", "nearest_neighbours_A": "1 Ti at 2.39", "size_of_the_adatom's_moment_muB": 0.24}, "saddle of the easiest hop": {"place": "0.3 Å from an hcp hollow (above an atom of the second layer)", "nearest_neighbours_A": "2 Ti at 2.62, 1 Ti at 2.73", "size_of_the_adatom's_moment_muB": 0.34}}}, "clean_surface": {"work_function_eV": {"PBEsol": 4.54, "r²SCAN+rVV10": 4.06, "RPBE": 4.06}, "top_layer's_d_band_centre_from_the_Fermi_level_eV": {"PBEsol": {"Ti": 1.08}}, "largest_Hirshfeld_moment_of_an_atom_muB": {"PBEsol": 0.66, "r²SCAN+rVV10": 1.59, "RPBE": 1.11}}, "free_atom": {"moment_muB": {"PBEsol": 1.0, "r²SCAN+rVV10": 1.0, "RPBE": 1.0}}, "notes_on_the_results": {"doubts": ["For the lowest site, saddle of the hop and clean slab, the program warned in PBEsol that it couldn't confirm the electronic state as the lowest."]}, "run_times": ["r²SCAN+rVV10 relaxation of a bulk metal in the DFT code (2 atoms): 12 s on 8 vCPUs (AMD EPYC).", "r²SCAN+rVV10 relaxation of a clean slab (64 atoms): 1,261 s on 16 vCPUs (AMD EPYC).", "PBEsol relaxation of a bulk metal in the DFT code (2 atoms): 9 s on 8 vCPUs (AMD EPYC).", "PBEsol relaxation of a clean slab, 2 runs (64 atoms): 81 to 819 s each on 16 vCPUs (AMD EPYC, Intel Xeon).", "search for sites and paths on the learned potential PET-MAD-S v1.6.0 (65 atoms): 395 s on 8 vCPUs (AMD EPYC).", "PBEsol single points that steer the search in the DFT code, 3 runs (65 atoms): 16 to 26 s each on one H100.", "search for sites and paths on the learned potential PET-OMat-S v1.0.0, corrected to the DFT points so far, 5 runs (65 atoms): 70 to 379 s each on 8 vCPUs (AMD EPYC, Intel Xeon).", "PBEsol points that settle a minimum, and its search for lower states, in the DFT code, 2 runs (65 atoms): 51 to 75 s each on one H100.", "PBEsol points that settle a saddle, and its search for lower states, in the DFT code, 2 runs (65 atoms): 52 to 64 s each on one H100.", "PBEsol single point of a clean slab, with the search for lower states, in the DFT code (64 atoms): 470 s on 16 vCPUs (AMD EPYC).", "PBEsol states of a free atom in the DFT code (1 atoms): 65 s on 8 vCPUs (AMD EPYC).", "PBEsol single points for the adatom's vibrations in the DFT code, 2 runs (65 atoms): 31 to 40 s each on one H100.", "r²SCAN+rVV10 single point of a clean slab, with the search for lower states, in the DFT code (64 atoms): 1,100 s on 16 vCPUs (AMD EPYC 9755).", "r²SCAN+rVV10 states of a free atom in the DFT code (1 atoms): 222 s on 8 vCPUs (AMD EPYC).", "r²SCAN+rVV10 points that settle a minimum, and its search for lower states, in the DFT code (65 atoms): 68 s on one H100.", "r²SCAN+rVV10 points that settle a saddle, and its search for lower states, in the DFT code, 2 runs (65 atoms): 62 to 81 s each on one H100.", "r²SCAN+rVV10 single points that steer the search in the DFT code (65 atoms): 16 s on one H100.", "RPBE relaxation of a bulk metal in the DFT code (2 atoms): 9 s on 8 vCPUs (AMD EPYC).", "RPBE relaxation of a clean slab, 2 runs (64 atoms): 89 to 348 s each on 16 vCPUs (AMD EPYC, Intel Xeon).", "RPBE single point of a clean slab, with the search for lower states, in the DFT code (64 atoms): 494 s on 16 vCPUs (Intel Xeon).", "RPBE states of a free atom in the DFT code (1 atoms): 41 s on 8 vCPUs (AMD EPYC).", "RPBE points that settle a minimum, and its search for lower states, in the DFT code, 2 runs (65 atoms): 41 to 47 s each on one H100.", "RPBE points that settle a saddle, and its search for lower states, in the DFT code, 2 runs (65 atoms): 48 to 133 s each on one H100."]}